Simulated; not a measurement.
{"formula": "CsTmSiS4", "space_group": "P2_12_12_1", "property": "effective masses", "method": {"name": "r²SCAN+rVV10 without spin–orbit coupling or phonons, as the bare bands' conductivity masses, averaged over each edge's carriers at 300 K", "program": "Our DFT code and BoltzTraP2 26.3.1", "known_error": "We have no test with 4f electrons in the core, and in our tests against HSE06 with spin–orbit coupling, r²SCAN's mean masses were 8% off for the electrons of 12 semiconductors and 13% off for the holes of nine, which were mostly too light."}, "notes": ["A carrier's mass is the harmonic mean over directions.", "The distance to the next band is the least at one k-point, among the states within 0.1 eV of the edge.", "Real 4f levels, which are left out, can lie within the gap, and then take the place of a band edge.", "Values are capped at 50 mₑ. A heavier mass is only rough, and the interpolation's noise can make it far too light.", "Coordinates of k are in the reciprocal axes of the conventional cell.", "The remaining notes are on the crystal's structure and ground state.", "Tm is calculated as trivalent, with its 4f electrons held in the core, so their moment and levels are left out. Its PAW file is pslibrary's, regenerated with an added f projector that was set by agreement with VASP.", "Tm's empty 4f level may really lie below the conduction band, and narrow the gap.", "The gap in r²SCAN+rVV10 is usually too narrow, unless a real 4f level lies inside it."], "structure": {"cell": {"a": 6.25, "b": 6.625, "c": 17.516}, "sites": [["Cs", "4a", 0.0009, 0.0104, 0.0309], ["Tm", "4a", 0.2081, 0.5185, 0.7282], ["Si", "4a", 0.2099, 0.0211, 0.3321], ["S", "4a", 0.0578, 0.5158, 0.0958], ["S", "4a", 0.0632, 0.7458, 0.8523], ["S", "4a", 0.1011, 0.2454, 0.8431], ["S", "4a", 0.1039, 0.0787, 0.2194]], "relaxed_in": "r²SCAN+rVV10", "starting_structure": "a measured one from the Crystallography Open Database"}, "values": {"electron_mass_mₑ": 1.4, "electron_masses_by_direction_mₑ": {"along b": 0.8, "along a": 1.2, "along c": "over 50"}, "electron_density_of_states_mass_mₑ": 2.8, "effective_density_of_conduction_states_at_300_K_per_cm3": 1.2e+20, "conduction_bottom_at": "zone-boundary point k = (0.5, 0, 0.5)", "distance_to_the_next_conduction_band_eV": 0.0, "hole_mass_mₑ": 2.3, "hole_masses_by_direction_mₑ": {"along b": 1.1, "along a": 2.6, "along c": "over 50"}, "hole_density_of_states_mass_mₑ": 5.2, "effective_density_of_valence_states_at_300_K_per_cm3": 2.9e+20, "valence_top_at": "near k = (0.33, 0, 0)", "distance_to_the_next_valence_band_eV": 0.0}, "ground_state": {"method": "r²SCAN+rVV10", "program": "our DFT code", "energy_above_hull_meV_per_atom": 0, "magnetic_order_without_4f_moments": "none"}, "notes_on_the_results": {"notes": ["Electrons, whose edge lies at the zone-boundary point k = (0.5, 0, 0.5): 0.80 mₑ along b, 1.22 along a and 230 along c, with a harmonic mean of 1.44. Their density-of-states mass, with all bands and valleys, is 2.77 mₑ. Two bands meet at the edge.", "Holes, whose edge lies at a point near k = (0.33, 0, 0): 1.08 mₑ along b, 2.61 along a and 240 along c, with a harmonic mean of 2.29. Their density-of-states mass, with all bands and valleys, is 5.15 mₑ. At the edge's own wavevector, the next band lies 0.01 eV lower. Among the states within 0.1 eV of the edge, that vertical distance falls to zero."]}, "run_times": {"this_property": ["Our DFT code, r²SCAN+rVV10 single point with band energies, 6 runs (28 atoms, 18 k-points): from 28 s (bands at 24 k-points) to 2.3 min (bands at 320 k-points) on 16 vCPUs (AMD EPYC), summing to 8.9 min.", "Our DFT code, r²SCAN+rVV10 single point with band energies (28 atoms, 18 k-points, bands at 1 k-point): 35 s on 4 vCPUs (AMD EPYC).", "BoltzTraP2, band interpolation and Boltzmann transport (28 atoms, 12 bands, 351 irreducible k-points): 7 s on 4 vCPUs (Intel Xeon).", "Together these used 2.4 vCPU-hours."]}}